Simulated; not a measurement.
{"film": "amorphous SiO₂ with one OH group to six Si", "guest": "Ni", "charge": "+1", "method": "Plane-wave PAW DFT in our DFT code, at Γ, in fixed periodic cells with one added atom of the guest. Many starts were proposed by a learned potential, and r²SCAN found every structure here, with a cutoff of 330 eV, coarse grids and a held total spin. Energies are single points at those structures, with a free spin and the program's search for lower electronic states, in r²SCAN, r²SCAN+rVV10 and PBEsol at 570 eV, and in HSE06 and DD-PBE0 at 510 eV. (The cutoffs are smooth, and the program's warnings quote their upper ends, 10% higher.) Another method may prefer another site, spin or path than r²SCAN's. DD-PBE0 is PBE0 with 1/ε∞ of exact exchange, here 0.47. A full shell with a wide gap was tested for a magnetic state only in r²SCAN. There is no spin–orbit coupling, and no thermal or zero-point term. A cell's highest filled and lowest empty Kohn–Sham levels are given where they lie at the guest, shifted for its images, which can put them outside the gap.", "cells": "The film is modelled by 5 periodic cells, with no surface, which were chosen from 12 for a low energy and a wide gap. Each was built from chosen groups, with no dangling bond, by Wooten, Winer and Weaire's bond switching on our own rough springs, at a chosen 2.15 g/cm³, so its chemistry is assumed, and a deposited film has more defects. The learned potential PET-MAD-S 1.6 then relaxed each, with or without a brief anneal, and kept whichever of 60 or more local disturbances lowered it, and r²SCAN+rVV10 relaxed it to zero stress. This record uses 3 of them.", "check_against_measurements": "This film and charge haven't been checked. In the method's main check, which it missed, singly charged ions' barriers in SiO₂ and As₂Se₃ were about a quarter too low. Six looser comparisons were from 56% too low to 31% too high, and four disputed or doubtful measurements were missed by factors of 2 to 9.", "known_errors": "Cells' barriers scatter by a median 21% of their mean. A missed chain leaves a barrier too high, and a missed site too low. Searched twice as hard from another seed, 11 barriers under 2.8 eV moved by a mean of 7% (37% at worst). Higher ones are usually too high: 11 moved by a mean of 12% (39% at worst), mostly downwards. The RPA, at r²SCAN's structures, differed from 113 full shells' barriers by a mean of 4%, and VASP's r²SCAN from 14 barriers by 1%. In cells four times as large, 9 barriers at charge +1 moved by a mean of 1.4%, and 3 other saddles weren't found again. Real films have rarer and deeper traps, and other defects, than a few small cells do.", "film_alone": {"atoms_in_a_cell": {"Si": 36, "O": 75, "H": 6}, "density_g_per_cm3": 2.2, "r²SCAN_permittivity_at_Γ_as_a_median_of_three_cells": {"static": 3.94, "optical": 2.13}, "gap_at_Γ_eV": {"r²SCAN": 6.36, "r²SCAN+rVV10": 6.23, "PBEsol": 5.64, "HSE06": 7.5, "DD-PBE0": 10.59}}, "definitions": "A cell's barrier is the highest top on the lowest chain of hops found that takes the guest from its lowest site to a site at least 10 Å away, and counts from the lowest site. The search, in r²SCAN, pulled the guest from the low sites in many directions, ran elastic bands between some of them, converged the saddles that mattered, and relaxed to both sides of each. The other methods were run only at the first site and r²SCAN's one or two highest tops, so they can miss their own highest. It's that atom's own barrier, with no field and no other defect. The charge is the whole cell's, and the barrier has no correction for its images. The film's strain energy is that of its atoms as they stand, with the guest taken away, over the untouched film. Its lasting change compares the last site with the first, each emptied and relaxed. Two of the film's atoms count as bonded up to 0.33 Å over their covalent radii's sum, unless both are Si, Ge, B or P and they share two or more N, O or C neighbours. A bond is listed as broken or made only if their distance also changes by over 0.5 Å, and a metal's contacts with metals, Si or Ge aren't listed.", "this_charge's_mean_energy_over_the_stablest_at_mid-gap_eV": {"r²SCAN": 0.0, "HSE06": 0.0}, "mean_barrier_eV": {"r²SCAN": 1.0, "r²SCAN+rVV10": 1.0, "PBEsol": 0.95, "HSE06": 0.98, "DD-PBE0": 1.02}, "methods_spread_percent_of_r²SCAN's": 7, "methods_agree_on_the_cells'_order": false, "rates": {"about": "log₁₀ of the rate a second of such a move, from each method's mean barrier, with an assumed prefactor of 10¹³ a second, no field, and the film and the charge unchanged. An error of 0.2 eV is 1.5 powers of ten at 400 °C.", "100 °C": {"r²SCAN": -0.5, "r²SCAN+rVV10": -0.5, "PBEsol": 0.2, "HSE06": -0.2, "DD-PBE0": -0.8, "r²SCAN's_slowest_and_fastest_cells": [-5.0, 2.5]}, "400 °C": {"r²SCAN": 5.5, "r²SCAN+rVV10": 5.5, "PBEsol": 5.9, "HSE06": 5.7, "DD-PBE0": 5.4, "r²SCAN's_slowest_and_fastest_cells": [3.0, 7.2]}}, "by_cell": {"cell 1": {"search": "157 pulls and 6 bands met 104 sites and 16 converged saddles, in 5,180 force calls, of which the last 3,817 gained little or nothing.", "barrier_eV": {"r²SCAN": 1.33, "r²SCAN+rVV10": 1.33, "PBEsol": 1.25, "HSE06": 1.31, "DD-PBE0": 1.3}, "r²SCAN": {"lowest_site": {"film's_bonds_changed": "none", "neighbours_Å": "O 1.96, O 1.98, O 2.13", "guest's_Bader_charge_e": 0.76, "cell's_moment_μB": 1.0, "guest's_Hirshfeld_moment_μB": 0.95, "highest_filled_level": {"over_the_film's_valence_edge_eV": 2.84, "share_on_the_guest": 0.92}, "lowest_empty_level": {"over_the_film's_valence_edge_eV": 4.65, "share_on_the_guest": 0.81}, "film's_strain_energy_eV": 0.54, "atoms_within_3.6_Å_of_the_guest_xyz": "O -0.13 -1.88 -0.54; O -0.62 1.84 0.40; O 2.07 0.36 -0.36; H 0.18 -1.99 -1.45; O -2.57 0.33 -0.22; H -0.77 2.11 1.34; Si -1.98 1.81 -0.54; O 0.02 -0.05 -3.10; Si 2.96 -1.05 -0.40; O -1.52 1.85 -2.08; Si 2.67 1.64 0.51; Si -0.25 -3.27 0.37; O 2.20 1.52 2.02; O 2.81 -1.51 1.13; O 2.48 -2.17 -1.44"}, "highest_top": {"distance_from_the_lowest_site_Å": 7.6, "film's_bonds_changed_since_then": "none", "neighbours_Å": "O 2.02, O 2.12, O 2.12, O 2.32", "guest's_Bader_charge_e": 0.75, "cell's_moment_μB": 1.0, "guest's_Hirshfeld_moment_μB": 0.93, "highest_filled_level": {"over_the_film's_valence_edge_eV": 2.71, "share_on_the_guest": 0.93}, "lowest_empty_level": {"over_the_film's_valence_edge_eV": 4.15, "share_on_the_guest": 0.85}, "film's_strain_energy_eV": 0.71, "atoms_within_3.6_Å_of_the_guest_xyz": "O -0.63 0.62 -1.82; O -1.99 -0.68 -0.22; O 1.33 -1.22 1.12; O 0.99 1.08 1.80; O 1.54 1.84 -1.25; Si -2.05 -0.20 -1.79; Si 2.24 0.06 1.60; Si 0.20 2.01 -2.14; Si -2.23 -1.59 1.14; O -0.92 -2.57 1.27; Si 0.68 -2.72 1.11; O 3.17 0.50 0.35; O -2.38 -0.60 2.38; Si 3.07 1.34 -1.06; Si 0.97 2.68 2.11; O -0.27 3.34 1.31"}, "hops": [{"top_eV": 0.55, "neighbours_at_the_top_Å": "O 2.02, O 2.04, O 2.08, O 2.44", "next_site_eV": 0.34, "neighbours_there_Å": "O 1.95, O 1.96, O 2.05", "guest_moves_Å": 1.2, "film's_largest_move_Å": 1.7}, {"top_eV": 0.95, "neighbours_at_the_top_Å": "O 1.94, O 2.03, O 2.06", "next_site_eV": 0.5, "neighbours_there_Å": "O 2.04, O 2.05, O 2.08", "guest_moves_Å": 3.7, "film's_largest_move_Å": 1.1, "lesser_sites_passed": 2}, {"top_eV": 1.33, "neighbours_at_the_top_Å": "O 2.02, O 2.12, O 2.12, O 2.32", "next_site_eV": 1.0, "neighbours_there_Å": "O 1.97, O 2.04, O 2.09", "guest_moves_Å": 4.9, "film's_largest_move_Å": 0.9, "lesser_sites_passed": 3}, {"top_eV": 1.17, "top_is": "the highest point of a pull or a band, as no saddle converged", "neighbours_at_the_top_Å": "O 2.03, O 2.05, O 2.15", "next_site_eV": 1.08, "neighbours_there_Å": "O 2.05, O 2.11, O 2.19, O 2.21", "guest_moves_Å": 1.5, "film's_largest_move_Å": 0.3}], "film's_bonds_changed_at_the_end": "none", "lasting_change_in_the_film_eV": 0.0}}, "cell 2": {"search": "187 pulls and 8 bands met 118 sites and 16 converged saddles, in 6,290 force calls, of which the last 4,278 gained little or nothing.", "barrier_eV": {"r²SCAN": 0.89, "r²SCAN+rVV10": 0.91, "PBEsol": 0.77, "HSE06": 0.87, "DD-PBE0": 0.95}, "r²SCAN": {"lowest_site": {"film's_bonds_changed": "none", "neighbours_Å": "O 2.04, O 2.06, O 2.10, O 2.23", "guest's_Bader_charge_e": 0.79, "cell's_moment_μB": 1.0, "guest's_Hirshfeld_moment_μB": 0.95, "highest_filled_level": {"over_the_film's_valence_edge_eV": 3.07, "share_on_the_guest": 0.91}, "lowest_empty_level": {"over_the_film's_valence_edge_eV": 5.21, "share_on_the_guest": 0.87}, "film's_strain_energy_eV": 0.67, "atoms_within_3.6_Å_of_the_guest_xyz": "O 0.74 1.56 1.08; O 0.64 1.00 -1.69; O -1.81 -0.83 -0.66; O -0.79 -1.39 1.56; H -0.02 1.17 -2.37; Si -0.72 2.33 1.31; Si -2.22 -1.54 0.76; O -1.81 1.35 2.02; O -1.26 2.83 -0.12; O 2.86 1.37 -0.49; Si -2.45 -0.28 -2.07; Si 2.27 1.19 -1.97; Si 2.25 2.22 0.74; O 2.51 -1.94 -0.73; O -2.15 1.32 -2.13; O 0.84 -1.78 -2.65"}, "highest_top": {"distance_from_the_lowest_site_Å": 1.4, "film's_bonds_changed_since_then": "none", "neighbours_Å": "O 1.95, O 2.10, O 2.18, O 2.24, O 2.38", "guest's_Bader_charge_e": 0.76, "cell's_moment_μB": 1.0, "guest's_Hirshfeld_moment_μB": 0.93, "highest_filled_level": {"over_the_film's_valence_edge_eV": 3.33, "share_on_the_guest": 0.91}, "lowest_empty_level": {"over_the_film's_valence_edge_eV": 4.85, "share_on_the_guest": 0.85}, "film's_strain_energy_eV": 0.78, "atoms_within_3.6_Å_of_the_guest_xyz": "O 1.19 0.00 -1.54; O 0.96 0.54 1.78; O -1.80 0.27 -1.21; O -1.05 1.80 0.82; O -1.57 -1.76 0.31; H 0.88 0.25 -2.42; Si -0.45 1.30 2.24; Si -2.13 1.67 -0.40; Si -2.11 -1.35 -1.16; O 3.07 0.28 0.24; Si 2.49 1.15 1.46; Si 2.82 0.06 -1.33; O -1.20 -2.05 -2.26; O -1.47 0.26 2.92; O -0.45 -2.52 2.51; O 1.28 -2.87 -1.74; Si -1.83 -2.60 1.68"}, "hops": [{"top_eV": 0.89, "neighbours_at_the_top_Å": "O 1.95, O 2.10, O 2.18, O 2.24, O 2.38", "next_site_eV": 0.73, "neighbours_there_Å": "O 1.89, O 2.00, O 2.12, O 2.19", "guest_moves_Å": 2.0, "film's_largest_move_Å": 1.1}, {"top_eV": 0.87, "neighbours_at_the_top_Å": "O 1.87, O 1.96, O 2.17", "next_site_eV": 0.1, "neighbours_there_Å": "O 1.97, O 1.97, O 2.13", "guest_moves_Å": 2.6, "film's_largest_move_Å": 1.5, "lesser_sites_passed": 1}, {"top_eV": 0.48, "top_is": "the highest point of a pull or a band, as no saddle converged", "neighbours_at_the_top_Å": "O 1.95, O 2.01, O 2.49", "next_site_eV": 0.32, "neighbours_there_Å": "O 1.89, O 1.93", "guest_moves_Å": 2.0, "film's_largest_move_Å": 1.4}, {"top_eV": 0.51, "neighbours_at_the_top_Å": "O 1.97, O 2.05, O 2.33", "next_site_eV": 0.04, "neighbours_there_Å": "O 2.05, O 2.06, O 2.34, O 2.43", "guest_moves_Å": 2.1, "film's_largest_move_Å": 1.0, "lesser_sites_passed": 2}, {"top_eV": 0.65, "neighbours_at_the_top_Å": "O 1.92, O 1.98", "next_site_eV": 0.35, "neighbours_there_Å": "O 1.96, O 2.04, O 2.17", "guest_moves_Å": 4.0, "film's_largest_move_Å": 1.1, "lesser_sites_passed": 3}, {"top_eV": 0.55, "top_is": "the highest point of a pull or a band, as no saddle converged", "neighbours_at_the_top_Å": "O 2.02, O 2.12, O 2.14, O 2.49", "next_site_eV": 0.49, "neighbours_there_Å": "O 2.06, O 2.07, O 2.18, O 2.34", "guest_moves_Å": 1.3, "film's_largest_move_Å": 0.3, "lesser_sites_passed": 1}], "film's_bonds_changed_at_the_end": "none", "lasting_change_in_the_film_eV": -0.08}}, "cell 3": {"search": "151 pulls and 7 bands met 90 sites and 27 converged saddles, in 5,780 force calls, of which the last 4,452 gained little or nothing.", "barrier_eV": {"r²SCAN": 0.78, "r²SCAN+rVV10": 0.77, "PBEsol": 0.83, "HSE06": 0.75, "DD-PBE0": 0.81}, "r²SCAN": {"lowest_site": {"film's_bonds_changed": "none", "neighbours_Å": "O 2.03, O 2.08, O 2.11, O 2.35", "guest's_Bader_charge_e": 0.77, "cell's_moment_μB": 1.0, "guest's_Hirshfeld_moment_μB": 0.96, "highest_filled_level": {"over_the_film's_valence_edge_eV": 2.83, "share_on_the_guest": 0.92}, "lowest_empty_level": {"over_the_film's_valence_edge_eV": 4.94, "share_on_the_guest": 0.86}, "film's_strain_energy_eV": 0.76, "atoms_within_3.6_Å_of_the_guest_xyz": "O -2.00 -0.09 0.34; O 1.06 0.75 1.62; O 1.74 -0.23 -1.17; O -0.36 -1.54 -1.75; H 1.31 -0.06 2.12; H -2.44 0.71 0.04; Si 1.27 -1.64 -1.83; Si -2.50 -0.68 1.82; Si 2.42 1.69 1.42; O -1.74 -2.11 1.94; Si 3.16 0.60 -1.09; O 1.83 -2.84 -0.95; O -1.99 0.43 2.86; O 1.93 2.95 0.53; O -2.03 0.03 -2.94; O 3.47 0.84 0.48"}, "highest_top": {"distance_from_the_lowest_site_Å": 7.3, "film's_bonds_changed_since_then": "none", "neighbours_Å": "O 2.08, O 2.09, O 2.11, O 2.49", "guest's_Bader_charge_e": 0.78, "cell's_moment_μB": 1.0, "guest's_Hirshfeld_moment_μB": 0.95, "highest_filled_level": {"over_the_film's_valence_edge_eV": 2.79, "share_on_the_guest": 0.94}, "lowest_empty_level": {"over_the_film's_valence_edge_eV": 4.3, "share_on_the_guest": 0.88}, "film's_strain_energy_eV": 0.73, "atoms_within_3.6_Å_of_the_guest_xyz": "O 0.45 1.51 1.36; O -1.45 -1.49 -0.16; O 1.58 -1.28 -0.54; O -2.22 0.79 -0.81; H -0.23 2.15 1.61; Si -2.70 -0.45 0.13; Si 2.38 -1.16 0.93; O 2.72 0.37 1.25; O 1.41 -1.75 2.05; O -2.59 0.01 1.68; Si 1.95 1.53 2.07; Si -1.11 -3.05 0.28; Si 1.46 -2.78 -1.29; O 0.23 -3.50 -0.50"}, "hops": [{"top_eV": 0.28, "neighbours_at_the_top_Å": "O 1.95, O 2.04, O 2.19", "next_site_eV": 0.14, "neighbours_there_Å": "O 1.89, O 1.99, O 2.15", "guest_moves_Å": 1.4, "film's_largest_move_Å": 1.7}, {"top_eV": 0.56, "neighbours_at_the_top_Å": "O 2.01, O 2.11, O 2.46", "next_site_eV": 0.18, "neighbours_there_Å": "O 2.00, O 2.03, O 2.12", "guest_moves_Å": 3.8, "film's_largest_move_Å": 1.0, "lesser_sites_passed": 2}, {"top_eV": 0.74, "neighbours_at_the_top_Å": "O 2.02, O 2.04", "next_site_eV": 0.53, "neighbours_there_Å": "O 1.99, O 2.06, O 2.10", "guest_moves_Å": 3.2, "film's_largest_move_Å": 1.2, "lesser_sites_passed": 4}, {"top_eV": 0.78, "neighbours_at_the_top_Å": "O 2.08, O 2.09, O 2.11, O 2.49", "next_site_eV": 0.45, "neighbours_there_Å": "O 2.01, O 2.07, O 2.08, O 2.18", "guest_moves_Å": 2.4, "film's_largest_move_Å": 1.0, "lesser_sites_passed": 3}, {"top_eV": 0.56, "neighbours_at_the_top_Å": "O 2.00, O 2.04, O 2.10, O 2.38", "next_site_eV": 0.39, "neighbours_there_Å": "O 1.97, O 2.00, O 2.15", "guest_moves_Å": 1.8, "film's_largest_move_Å": 0.5, "lesser_sites_passed": 1}], "film's_bonds_changed_at_the_end": "none", "lasting_change_in_the_film_eV": -0.04}}}, "run_times": ["further relaxations at one charge, in r²SCAN at the searches' cutoff, in our DFT code, 3 runs (118 atoms): 135 to 149 s each on one H100.", "a stretch of the search for hops, in r²SCAN at the searches' cutoff, in our DFT code, 3 runs (118 atoms): 1,384 to 1,936 s each on one H100.", "bands that could complete a lower chain, in r²SCAN at the searches' cutoff, in our DFT code, 2 runs (118 atoms): 60 to 237 s each on one H100.", "single points in r²SCAN, with the search for lower states, in our DFT code, 11 runs (117 to 118 atoms): 47 to 747 s each on 8 vCPUs (AMD EPYC 9755).", "single points in r²SCAN, then r²SCAN+rVV10, then PBEsol, with the search for lower states, in our DFT code, 9 runs (118 atoms): 171 to 351 s each on 8 vCPUs (AMD EPYC 9755).", "single points in HSE06, then DD-PBE0, with the search for lower states, in our DFT code, 9 runs (118 atoms): 27 to 45 s each on one H100.", "relaxations of the film with the guest taken out, in r²SCAN at the searches' cutoff, in our DFT code, 3 runs (117 atoms): 141 to 160 s each on 4 vCPUs (AMD EPYC 9755)."]}